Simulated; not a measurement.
{"formula": "Lu2CoAl3", "space_group": "P6_3/mmc", "property": "surface energy and work function", "of": {"face": "(1 0 -1 1)", "terminations": ["half a plane of Lu, with 2 Al at 0.56 Å beneath it as cut", "half a plane of Lu, with Lu at 0.68 Å and Al at 0.81 Å beneath it as cut"]}, "method": {"name": "r²SCAN on a slab", "program": "dft", "known_error": "In our r²SCAN tests on four faces of Fe and Ni, work functions were 0.25 to 1.0 eV too low, and Fe's mean surface energy matched measurement; other magnets' are untested."}, "notes": ["The slab was started in the crystal's magnetic order, and no other was tried at the face.", "The surface stress is rough: in our test on one face of a metal, it went from 0.8 to 1.9 N/m with the mesh and the thickness.", "The moments are sizes, for each element's outermost atoms, however deep those lie. Each is within a sphere whose radius is about 0.4 of its atom's shortest bond, so a change in that bond at the face changes the value by that alone.", "The cut leaves half of one plane on each side, and a face that ends in a whole plane can have very different values.", "The cut breaks 25.9 Lu–Al (3.05 to 3.15 Å), 10.6 Lu–Co (3.14 to 3.15 Å), 7.7 Al–Al (2.63 to 2.73 Å), 5.8 Co–Al (2.61 to 2.62 Å) and 5.8 Lu–Lu (3.25 to 3.27 Å) bonds per nm², for the two new faces together.", "The slab's two sides differ, so its energy and stress are their means, and any pair of numbers is in the order of the terminations.", "The slab is bare and stoichiometric. A learned potential (PET-OMat) chose its cut and starting positions, from which r²SCAN relaxed it, with its middle held. A reconstruction may have been missed, and no other thickness was tried.", "The remaining notes are on the crystal's structure and ground state.", "r²SCAN can give a metal moments that are too large, or that the real one lacks, and can choose the wrong order."], "caution": "The crystal's structure or ground state is in some doubt; see the notes after the results.", "values": {"mean_surface_energy_J_per_m2": 1.66, "work_function_eV": [4.03, 3.45], "mean_tensile_surface_stress_averaged_over_directions_N_per_m": 1.4, "outer_atoms_move_out_from_slab_middle_A": [{"Lu": -0.17}, {"Lu": -0.19}], "moment_within_spheres_of_topmost_atoms_μB": [{"Co": 0.99}, {"Co": 1.25}], "their_moment_within_spheres_in_the_crystal_μB": [{"Co": 1.11}, {"Co": 1.11}]}, "structure": {"cell": {"a": 5.376, "c": 8.494}, "sites": [["Lu", "4f", "1/3", "2/3", 0.0576], ["Co", "2a", 0, 0, 0], ["Al", "6h", 0.8361, 0.6722, 0.25]], "relaxed_in": "r²SCAN", "starting_structure": "a calculated one from the Materials Project", "slab": {"atoms": 72, "thickness_A": 12.2, "surface_cell": {"a": 10.05, "b": 10.76, "gamma": 74.6}}}, "ground_state": {"method": "r²SCAN", "program": "dft", "energy_above_hull_meV_per_atom": 0, "magnetic_order": "antiferromagnetic"}, "notes_on_the_results": {"notes": ["Another cut of this face gives 1.69 J/m², as the mean of its two sides.", "Another cut of this face gives 1.67 J/m², as the mean of its two sides.", "Another cut of this face gives 1.68 J/m².", "The remaining notes are on the crystal's structure and ground state.", "Learned potentials relaxed some other structures of this formula and put them higher, and DFT didn't calculate them, so one may still be lower.", "A non-collinear magnetic order, of which none was calculated, is likely to be lower.", "In its magnetic order, a distortion strains the crystal by up to 0.2%, which is averaged out in the structure that is given."]}, "run_times": {"this_property": ["The learned potential PET-OMat, first guess at the structure, which DFT may not use (24 atoms): 9 s on 4 vCPUs (AMD EPYC).", "The learned potential PET-OMat, screening and relaxations of candidate slabs, 3 runs (at most 96 atoms): from 78 s (1 face) to 2.9 min (8 faces) on 16 vCPUs, summing to 5.8 min.", "r²SCAN relaxation in a fixed cell, 7 runs (spin-polarised, cell with vacuum): from 2.8 min (48 atoms, 35 k-points, 5 steps) to 15 min (72 atoms, 16 k-points, 6 steps) on 16 vCPUs (AMD EPYC), summing to 66 min.", "r²SCAN relaxation in a fixed cell (96 atoms, 16 k-points, spin-polarised, cell with vacuum, 5 steps): 11 min on 32 vCPUs (AMD EPYC).", "r²SCAN single point, 11 runs (spin-polarised): from 54 s (24 atoms, 539 k-points) to 19 min (72 atoms, 36 k-points, cell with vacuum) on 16 vCPUs (AMD EPYC), summing to 85 min.", "r²SCAN single point (96 atoms, 36 k-points, spin-polarised, cell with vacuum): 13 min on 32 vCPUs (AMD EPYC).", "Together these used 55 vCPU-hours.", "These runs were for 8 cuts of its faces together."]}}